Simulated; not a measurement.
{"formula": "Hg2Co2SF6", "space_group": "Fd-3m", "property": "magnetic ground state among collinear orders", "method": {"name": "r²SCAN+U (U = 2.3 eV on Co)", "program": "dft", "known_error": "On oxides and halides with a U in our tests, it told rightly whether a magnet has a net moment or is an antiferromagnet in 158 of 184, missed measured ordered moments by 0.3 μB on average, and gave an order to 10 of 11 that really have none. Its competing phases and elements may have used any of our builds. Put on one zero, their energies agreed within 0.13 meV per atom in nine of ten, but about one magnetic run in fifty ended in another state."}, "notes": ["The moments are spins alone, and a site's is that within a sphere whose radius is about 0.4 of its atom's shortest bond.", "The values with spin–orbit coupling rest on a further run, with no atom moved and the spins started along c. All the others leave it out.", "In our tests on five chlorides and bromides, the gap in r²SCAN with a U was up to 1.5 eV too narrow. We have tested no fluoride, whose gap may be several eV too narrow."], "caution": "Some of these results are doubtful; see the notes after them.", "values": {"magnetic_order": "antiferromagnetic", "kind_of_order_is_decided_in_this_method": true, "net_moment_μB_per_formula_unit": 0.0, "site_moments_μB": {"Co": [2.66, -2.66], "F": [0.05, -0.05, 0.0]}, "with_spin_orbit": {"sizes_of_spin_moments_μB": {"Co": 2.66}}, "without_it_on_the_same_k_points": {"sizes_of_spin_moments_μB": {"Co": 2.66}}, "list_of_orders": [{"order": "the ground state's order (spins opposed in 2/3 of the Co–Co pairs at 3.83 Å and 2/3 at 6.63 Å)", "energy_meV_per_magnetic_atom": -18.6}, {"order": "spins opposed in 2/3 of the Co–Co pairs at 3.83 Å and 1/3 at 6.63 Å", "energy_meV_per_magnetic_atom": -18.5}, {"order": "spins opposed in half of the Co–Co pairs at 3.83 Å and half at 6.63 Å", "energy_meV_per_magnetic_atom": -13.9}, {"order": "spins opposed in 1/3 of the Co–Co pairs at 3.83 Å and 2/3 at 6.63 Å", "energy_meV_per_magnetic_atom": -9.5}, {"order": "parallel spins", "energy_meV_per_magnetic_atom": 0}]}, "structure": {"origin_choice": 2, "cell": {"a": 10.819}, "sites": [["Hg", "16c", 0, 0, 0], ["Co", "16d", 0.5, 0.5, 0.5], ["S", "8a", 0.125, 0.125, 0.125], ["F", "48f", 0.4279, 0.125, 0.125]], "relaxed_in": "r²SCAN+U (U = 2.3 eV on Co)", "starting_structure": "a guess, made by putting other elements into another crystal's structure, and relaxing or resizing it with learned potentials"}, "ground_state": {"method": "r²SCAN+U", "program": "dft", "energy_above_hull_meV_per_atom": 0}, "notes_on_the_results": {"notes": ["By their coarse meshes of k-points, the list's energies can be several meV off.", "Spins are opposed in 2/3 of the Co–Co pairs at 3.83 Å. The spins form alternating (100) layers, 2.7 Å apart.", "This is the lowest state found from six collinear starts. The list's distances and energies, per Co, are from rougher runs with fewer k-points, on the structure relaxed from parallel spins. With the full k-points, and relaxed only where that promised a gain, this state lies 18.6 meV per Co below parallel spins. Relaxing this order promised next to no gain, so its structure is the one to which the parallel start relaxed. The list leaves out the state without moments, which lies at +2687.", "The electrons with a U may settle in several states, and this is the lowest that a search found in this cell. A run that starts from free atoms' orbitals, with high parallel spins, ends instead in a metal. That lies 168 meV per atom above the lowest state that a search of the orbitals finds, with both on a starting guess that a learned potential had relaxed and DFT hadn't."]}}